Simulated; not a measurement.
{"formula": "Sc6CoIr5", "space_group": "Cmmm", "property": "magnetic ground state among collinear orders", "method": {"name": "r²SCAN", "program": "dft", "known_error": "On metals of V to Ni other than oxides and halides in our tests, it told rightly whether a magnet has a net moment or is an antiferromagnet in 82 of 96, made strong magnets' net moments 14% too large on average, and gave moments to 13 of 22 that have no magnetic order. Its competing phases and elements may have used any of our builds. Put on one zero, their energies agreed within 0.13 meV per atom in nine of ten, but about one magnetic run in fifty ended in another state."}, "notes": ["The moments are spins alone, and a site's is that within a sphere whose radius is about 0.4 of its atom's shortest bond.", "A label such as Sc1 counts that element's sites, in the structure's order.", "The values with spin–orbit coupling rest on a further run, with no atom moved and the spins started along c. All the others leave it out.", "The polarisation is averaged over about 0.1 eV.", "Moments that are too large can reverse the polarisation's sign, as they do in iron.", "In our tests r²SCAN made most magnetic metals' net moments too large, a few by over half. A weak moment can be several times too large, and even a large one may not be real."], "caution": "Some of these results are doubtful; see the notes after them.", "values": {"magnetic_order": "ferromagnetic", "kind_of_order_is_decided_in_this_method": true, "net_moment_μB_per_formula_unit": 0.43, "magnetisation_T": 0.025, "site_moments_μB": {"Sc1": -0.1, "Sc2": -0.07, "Co": 1.39, "Ir2": 0.11, "Ir3": -0.04}, "spin_polarisation_at_fermi_level_percent": 34, "with_spin_orbit": {"sizes_of_spin_moments_μB": {"Co": 1.36}, "net_spin_moment_μB_per_formula_unit": 0.3}, "without_it_on_the_same_k_points": {"sizes_of_spin_moments_μB": {"Co": 1.36}, "net_spin_moment_μB_per_formula_unit": 0.21}, "list_of_orders": [{"order": "parallel spins", "energy_meV_per_magnetic_atom": 0}, {"order": "spins opposed in all of the Co–Co pairs at 4.53 Å, none at 6.40 Å and half at 7.17 Å", "energy_meV_per_magnetic_atom": 43}, {"order": "spins opposed in none of the Co–Co pairs at 4.53 Å, all at 6.40 Å and none at 7.17 Å", "energy_meV_per_magnetic_atom": 45}, {"order": "spins opposed in half of the Co–Co pairs at 4.53 Å, none at 6.40 Å and 1/4 at 7.17 Å", "energy_meV_per_magnetic_atom": 74}]}, "structure": {"cell": {"a": 4.533, "b": 13.598, "c": 6.398}, "sites": [["Sc", "4k", 0, 0, 0.2464], ["Sc", "8n", 0, 0.3346, 0.2478], ["Co", "2b", 0.5, 0, 0], ["Ir", "2c", 0.5, 0, 0.5], ["Ir", "4i", 0, 0.1659, 0], ["Ir", "4j", 0, 0.167, 0.5]], "relaxed_in": "r²SCAN", "starting_structure": "a calculated one from the Alexandria database"}, "ground_state": {"method": "r²SCAN", "program": "dft", "energy_above_hull_meV_per_atom": 0}, "notes_on_the_results": {"notes": ["By their coarse meshes of k-points, the list's energies can be several meV off.", "This is the lowest state found from eight collinear starts. The list's distances and energies, per Co, are from rougher runs with fewer k-points, on the structure relaxed from parallel spins. With the two compared states relaxed and with the full k-points, the best other state lies 30 meV per Co higher. The list leaves out further states, from +96 up."]}}